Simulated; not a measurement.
{"formula": "YbH2", "space_group": "Fm-3m", "property": "relaxed structure and formation energy", "method": {"name": "r²SCAN", "program": "our DFT code", "known_error": "On compounds other than oxides and halides in our tests, it missed measured formation enthalpies by 0.06 eV per atom and volumes by 1.6% on average."}, "notes": ["A learned potential took the relaxation's first steps, and DFT finished it. No distortion of lower symmetry was looked for, except any that an order of spins or orbitals brings, so the crystal may be unstable against one.", "The values with spin–orbit coupling rest on a further run, with no atom moved and the spins started along c. All the others leave it out. In our tests on six compounds, our DFT code and VASP differed by 0.01 eV per atom on average in the coupling's effect on the formation energy.", "The hull is built from a list of measured and predicted phases of these elements, in the same method. Most of those were relaxed by a learned potential and then loosely by DFT, which in a few left the potential's cell as it was.", "The states at the Fermi level are averaged over about 0.1 eV.", "The formation energy leaves out zero-point energy, which matters with so much hydrogen.", "The formation energy is relative to fcc Yb and H₂ molecules.", "r²SCAN binds trivalent Yb too weakly, by about 0.6 eV for each Yb atom beyond its usual error, and divalent YbCl₂ by 0.4, in our tests against measurement. It also puts Yb's filled 4f levels too high, which narrows the gap of a compound of divalent Yb or closes it."], "caution": "Some of these results are doubtful; see the notes after them.", "structure": {"cell": {"a": 5.217}, "sites": [["Yb", "4a", 0, 0, 0], ["H", "8c", 0.25, 0.25, 0.25]], "relaxed_in": "r²SCAN", "before_relaxation": {"source": "a calculated one from the Materials Project", "space_group": "Fm-3m", "cell": {"a": 5.401}, "sites": [["Yb", "4a", 0, 0, 0], ["H", "8c", 0.25, 0.25, 0.25]]}}, "values": {"formation_energy_eV_per_atom": -0.713, "energy_above_hull_meV_per_atom": 0, "cohesive_energy_eV_per_atom": 2.94, "band_gap_eV": 0.0, "states_at_fermi_level_per_eV_per_atom": 1.13, "unenhanced_sommerfeld_coefficient_mJ_per_K2_per_mol_of_atoms": 2.66, "density_g_per_cm3": 8.19, "volume_Å3_per_atom": 11.83, "magnetic_order": "antiferromagnetic", "kind_of_order_is_decided_in_this_method": false, "net_moment_μB_per_formula_unit": 0.0, "formation_energy_with_spin_orbit_eV_per_atom": -0.727, "band_gap_with_spin_orbit_eV": 0.0, "states_at_fermi_level_with_spin_orbit_per_eV_per_atom": 1.55, "dimensions_of_bonding": 3, "is_polar": false, "nearest_neighbours_Å": {"Yb–H": 2.26}, "neighbours": {"Yb": "8 H at 2.26 Å [YbH₈ cube]", "H": "4 Yb at 2.26 Å"}, "shortest_distances_of_other_pairs_Å": {"Yb–Yb": 3.69}, "lowest_mixture_of_other_formulas": [{"formula": "Yb10H21", "space_group": "P-1", "share_of_atoms": 0.984, "formation_energy_eV_per_atom": -0.712, "structure_is_by_analogy": true}, {"formula": "Yb", "space_group": "Im-3m", "share_of_atoms": 0.016, "formation_energy_eV_per_atom": -0.024, "lies_below_the_elements_reference": true, "structure_is_from": "the Materials Project"}], "energy_above_that_mixture_meV_per_atom": -12}, "measured": ["Measured on YbH2 (orthorhombic, Pnma): density 8.09 g/cm³.", "Measured on YbH2 (α): density 8.09 g/cm³ (X-ray).", "Measured on YbH2 (Pnma): formation enthalpy -43.3 kcal/mol, or -0.626 eV/atom (from dissociation pressures).", "Measured on YbH2 (Pnma): formation enthalpy -42.1 kcal/mol (298 K).", "Measured: volume 12.13 Å³/atom (diffraction).", "Measured: volume 12.08 Å³/atom (diffraction)."], "notes_on_the_results": {"notes": ["Through its 8 H, Yb shares edges with 12 Yb.", "Another structure of this formula, one from the Materials Project in space group Pnma, lies 3 meV per atom above the crystal, which counts as a tie, and its volume is about 7% smaller.", "The relaxed crystal is itself among the listed phases, one from the Materials Project, and the Materials Project or the COD lists a sample in its space group.", "The magnetic order is undecided, since the lowest states are too close to rank with confidence. DFT often gives a metal weak moments that the real one lacks, so this one's may not be real.", "Spin–orbit coupling's change in the states at the Fermi level is so large that it may come from a sharp peak in the density of states, and is then unreliable."]}, "run_times": {"relaxation_and_ground_state": ["Our DFT code, r²SCAN single point, 5 runs: from 2 s (3 atoms, 1,024 k-points, light settings) to 32 s (6 atoms, 512 k-points, spin-polarised, light settings) on 4 vCPUs (AMD EPYC), summing to 74 s.", "Our DFT code, r²SCAN single point (6 atoms, 2,916 k-points, spin-polarised): 39 s on 16 vCPUs (AMD EPYC).", "Our DFT code, r²SCAN relaxation (3 atoms, 1,024 k-points, spin-polarised, 5 steps): 19 s on 4 vCPUs (AMD EPYC).", "Our DFT code, r²SCAN relaxation (3 atoms, 18×18×18 k-mesh, spin-polarised, 4 steps): 19 s on 16 vCPUs (AMD EPYC).", "Our DFT code, r²SCAN single point with band energies (6 atoms, 2,916 k-points, bands at 300 k-points, spin-polarised): 46 s on 16 vCPUs (AMD EPYC).", "Our DFT code, r²SCAN single point with density of states (6 atoms, 256 k-points, 2,048-point k-mesh for the density of states, spin-polarised): 26 s on 4 vCPUs (AMD EPYC).", "Our DFT code, r²SCAN+SOC single point with density of states (6 atoms, 256 k-points, 2,048-point k-mesh for the density of states): 71 s on 16 vCPUs (Intel Xeon).", "Together these used 55 vCPU-minutes."]}}